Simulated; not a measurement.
{"capacitor": "A film of polar (Pca2₁) Hf₀.₅Zr₀.₅O₂ (001), 8 cation planes thick, at the polar bulk's lattice, between VN(110) electrodes", "model": "It's a periodic stack at 0 K, which starts as one domain with abrupt, coherent interfaces, though the search may move their outermost anions. One slab of the electrode joins the film's top to the next image's bottom, which shorts the capacitor. The cell's area is 79.2 Å², each plane has 6 of the film's cations, and the electrodes are strained onto it. The alloy is one ordered arrangement, with the same composition in every layer, so its gap can differ from a random alloy's. Unless a change is named, the film starts stoichiometric, with each face ending in half of a plane of O, one for each outermost cation. Polarisation is counted from the cubic fluorite's, with every O kept between its two planes of cations.", "method": "Plane-wave PAW DFT in VASP 6.6.1 at 520 eV, with 2 irreducible k-points, Gaussian smearing of 0.15 eV and no spin. For each face the learned potential PET-MAD proposed structures, from a basin-hopping search of the registry and the outermost atoms' places, at one orientation of the electrode. Where it found several low ones, they were ranked by three DFT steps each, in a film of 6 cation planes whose middle was held as in the bulk. The whole stack's atoms and its third cell vector were then relaxed in r²SCAN+rVV10, with PET-MAD proposing the steps. Every other method is a single point on that structure. A barrier is the distance from the Fermi level to the film's band edge, extrapolated to its outermost cations along the straight line of the electrostatic potential at its middle's atoms, whose slope is the field. In a polar (001) fluorite that line is fitted with a tail from each face, which falls to 31% a plane, so its field is the one that the middle would have without the faces' distortions. r²SCAN+rVV10's edges are those of a crystal that repeats the film's middle, on a Γ-centred mesh and without spin–orbit coupling. Each other method's edges are those, moved by its difference from r²SCAN+rVV10 in the bulk. r²SCAN+rVV10, PBEsol, LDA and RPBE, whose gaps are too small, are each self-consistent in the whole stack. The values with HSE06's edges keep r²SCAN+rVV10's potential and Fermi level in the stack. The polarisation is the Berry phase of the crystal that repeats the middle, and the displacement field adds the electrons' response to the film's field, by PBEsol's optical permittivity. A layer's offset is null where it lacks a fifth or more of the bulk's anions. A contact is a pair within 1.2 times the sum of its covalent radii, and isn't a bond where anions lie between two metals.", "known_errors": "These ideal interfaces miss our marks against measured ones, which are rough, oxidised and full of defects. Our 52 barriers with HSE06's edges are a mean of 0.6 eV (28%) off, counting three that we couldn't calculate as wholly wrong, and their changes between electrodes 0.47 eV (94%), with 71% of signs right. In GaN the Fermi level always came out too near the valence band, by up to 1.2 eV. In our own tests, HSE06 in the whole stack differed from its edges alone by a mean of 0.15 eV, and by up to 0.7 (25%). An electrode twice as thick moved two stacks' barriers by up to 0.07 eV (3%), and Quantum ESPRESSO matched VASP's PBEsol barriers to a mean of 0.01 eV (under 1%). The barriers' changes on switching also miss our mark. Eight are a mean of 0.7 eV (130%) from measured ones, which is worse than guessing no change. SrRuO₃'s screening length on BaTiO₃ is 2.1 and 3.4 times two measured ones. An electrode twice as thick moved two stacks' changes by 0.05 eV (14 and 10%). Faces of nearly the same energy can have very different barriers, and the search can miss a lower one. Between HfO₂, Hf₀.₅Zr₀.₅O₂ and ZrO₂ on one electrode, beyond the usual shift between those films, 30% of the barriers differed by over 0.25 eV (14% of their mean), and the worst by 2.5 eV, which can reverse the change on switching. So such a difference may come from the face that was found, and not from the film or electrode.", "numerical_checks": "The relaxation took 18 DFT points, and left a largest force of 0.024 eV/Å. With the faces' tails fitted, r²SCAN+rVV10's voltage across the film, as the top's barrier less the bottom's, is -0.15 V, where a plain line gives -0.33. A single point with spin ended with moments of up to 1.25 µB, on V, and an energy 1.097 eV a cell lower. A finer k-mesh moves PBEsol's barriers by up to 0.013 eV (0.3% of its gap), and the voltage across the film from -0.104 to -0.104 V (by 1%). Spin moves r²SCAN+rVV10's barriers by up to 0.055 eV (1.2% of its gap), and the voltage across the film from -0.150 to -0.160 V (by 7%).", "doubts": ["The electrode is strained by up to 6.4%.", "Some of these results are doubtful; see the notes after them."], "the_film's_bulk": {"lattice": "stress-free", "atoms_in_its_cell": 12, "that_cell's_r²SCAN+rVV10_edges_A": [5.245, 5.035, 5.057], "angles_deg": [90.0, 90.0, 90.0], "gaps_eV": {"r²SCAN+rVV10": 4.59, "PBEsol": 4.03, "LDA": 3.97, "RPBE": 4.14, "TASK": 5.33, "HSE06": 5.75}, "the_polar_phase's_r²SCAN+rVV10_polarisation_across_the_film_uC_per_cm2": 54.7, "its_PBEsol_optical_permittivity": 5.22}, "the_electrodes": {"crystal": "rock-salt VN", "face": "VN(110)", "r²SCAN+rVV10_bulk_a_b_c_A": [4.097, 4.097, 4.097], "principal_strains_to_fit_the_film_percent": [6.4, 4.5], "atomic_planes": 6, "atoms_in_its_first_plane": {"N": 6, "V": 6}}, "on_switching": {"about": "The downward state is the upward one inverted. Each polarity has its own lowest interfaces, so these include any change in their bonding or registry, which a real electrode may not follow. The effective screening length is ε₀ times the barrier's change over the displacement field's, and is negative where that bonding outweighs the imperfect screening.", "either_electrode": {"electron_barrier_with_the_polarisation_pointing_away_less_towards_it_eV": {"r²SCAN+rVV10": 0.15, "PBEsol": 0.1, "LDA": 0.11, "RPBE": 0.1, "the_methods_agree_in_sign": "yes", "PBEsol_on_a_finer_k-mesh": 0.1, "r²SCAN+rVV10_with_spin": 0.16}, "r²SCAN+rVV10_effective_screening_length_A": 0.013}}, "polarised_upwards": {"outcome": "It stays polar, with 96% of the bulk's polarisation across its middle.", "between_the_outermost_cation_planes_A": 17.7, "barriers_at_the_bottom_and_top_eV": {"HSE06's edges on r²SCAN+rVV10's line-up": {"for_electrons": [2.27, 2.11], "for_holes": [3.52, 3.67]}, "r²SCAN+rVV10": {"for_electrons": [1.84, 1.69], "for_holes": [2.78, 2.93]}, "PBEsol": {"for_electrons": [1.62, 1.52], "for_holes": [2.43, 2.54]}, "LDA": {"for_electrons": [1.58, 1.47], "for_holes": [2.42, 2.53]}, "RPBE": {"for_electrons": [1.66, 1.55], "for_holes": [2.51, 2.61]}, "PBEsol_on_a_finer_k-mesh": {"for_electrons": [1.61, 1.51], "for_holes": [2.44, 2.55]}, "r²SCAN+rVV10_with_spin": {"for_electrons": [1.9, 1.74], "for_holes": [2.72, 2.88]}}, "upward_field_in_the_film_MV_per_cm": {"r²SCAN+rVV10": -0.8, "PBEsol": -0.6, "LDA": -0.6, "RPBE": -0.6}, "r²SCAN+rVV10_in_the_middle": {"upward_polarisation_of_its_structure_at_no_field_uC_per_cm2": 52.4, "upward_displacement_field_uC_per_cm2": 52.1, "strain_across_the_film_percent": -0.1}, "r²SCAN+rVV10_cation_planes_from_the_bottom": {"height_A": [0.0, 2.56, 5.1, 7.63, 10.15, 12.68, 15.21, 17.7], "cations'_offset_above_their_layer's_anions_A": [null, 0.26, 0.28, 0.28, 0.28, 0.28, 0.28, null], "that_offset_in_the_bulk_A": [0.29, 0.29, 0.29, 0.29, 0.29, 0.29, 0.29, 0.29], "states_at_the_Fermi_level_per_eV_and_cation": [0.021, 0.00085, 6.9e-05, 8.5e-06, 2.4e-05, 0.00026, 0.0045, 0.059], "cations'_mean_Bader_charge_e": [2.59, 2.66, 2.67, 2.67, 2.67, 2.67, 2.66, 2.51]}, "r²SCAN+rVV10_interfaces": {"bottom": {"outermost_cations_to_the_electrode's_first_plane_A": 2.49, "that_plane's_buckling_A": 0.42, "outermost_non-metals'_heights_beyond_those_cations_A": {"O": [1.12, 1.17, 1.24, 1.31, 1.4, 2.71]}, "contacts_from_the_film_to_the_electrode": [{"pair": "O–V", "per_nm2": 16.4, "shortest_and_mean_A": [1.92, 2.07]}, {"pair": "Zr–N", "per_nm2": 5.0, "shortest_and_mean_A": [1.95, 2.31]}, {"pair": "Hf–N", "per_nm2": 1.3, "shortest_and_mean_A": [2.32, 2.32]}, {"pair": "Zr–V", "per_nm2": 12.6, "shortest_and_mean_A": [2.94, 3.44]}, {"pair": "Hf–V", "per_nm2": 11.4, "shortest_and_mean_A": [2.95, 3.49]}], "the_film_is_reconstructed_here": "Its atoms under the outermost cations lie up to 0.7 Å from the bulk's sites.", "this_face_has_reacted": "The electrode took 1 of the film's O in each cell, against 6 of its cations in a plane.", "anions_that_changed_places": "In each cell, 1 of the electrode's N changed places with the film's O. The distance to the electrode, its buckling and its charge count each where it now lies, and the other values where it came from.", "Bader_charge_of_the_electrode's_nearer_half_e_per_nm2": 2.05, "outermost_non-metals'_mean_Bader_charges_e": {"O": -1.27}, "search": "PET-MAD relaxed 192 structures, and DFT tried 4. In J/m² over the chosen one they had 0.06, 0.07, 0.00, 0.15 in r²SCAN+rVV10, roughly, and -0.05, -0.02, 0.00, 0.04 on PET-MAD."}, "top": {"outermost_cations_to_the_electrode's_first_plane_A": 1.97, "that_plane's_buckling_A": 0.84, "outermost_non-metals'_heights_beyond_those_cations_A": {"O": [-0.27, 0.59, 0.62, 0.69, 0.81, 0.97]}, "contacts_from_the_film_to_the_electrode": [{"pair": "O–V", "per_nm2": 12.6, "shortest_and_mean_A": [2.0, 2.11]}, {"pair": "Hf–N", "per_nm2": 5.0, "shortest_and_mean_A": [2.15, 2.23]}, {"pair": "Zr–N", "per_nm2": 8.8, "shortest_and_mean_A": [2.16, 2.45]}, {"pair": "Zr–V", "per_nm2": 18.9, "shortest_and_mean_A": [2.72, 3.34]}, {"pair": "Hf–V", "per_nm2": 16.4, "shortest_and_mean_A": [2.86, 3.38]}], "the_film_is_reconstructed_here": "Its atoms under the outermost cations lie up to 0.6 Å from the bulk's sites.", "Bader_charge_of_the_electrode's_nearer_half_e_per_nm2": -1.04, "outermost_non-metals'_mean_Bader_charges_e": {"O": -1.3}, "search": "PET-MAD relaxed 192 structures, and DFT tried 4. In J/m² over the chosen one they had 0.12, 0.00, 0.06, 0.27 in r²SCAN+rVV10, roughly, and -0.01, 0.00, 0.06, 0.30 on PET-MAD."}}, "r²SCAN+rVV10_structure": {"formula": "O96Hf24Zr24N36V36", "cell_A": [[5.245, 0.0, 0.0], [0.005, 15.105, 0.0], [-1.537, -2.157, 29.062]], "only_these_atoms_are_printed": "those from 0.7 Å inside the outermost cations' planes to 3.7 Å outside", "atoms_x_y_z_A": "V 2.45 2.17 -3.70; V 3.83 7.27 -3.64; O 1.22 10.86 -2.71; V 4.57 9.63 -2.71; V 4.87 2.27 -2.60; V 1.49 14.65 -2.59; V 0.79 7.20 -2.58; V 2.84 4.82 -2.54; V 3.63 12.62 -2.47; N 5.16 13.61 -2.41; N 3.24 1.06 -2.38; N 1.32 3.49 -2.34; N 2.88 8.45 -2.30; N 4.52 5.94 -2.28; O 4.13 11.08 -1.40; O 0.75 0.96 -1.31; N 2.61 13.58 -1.29; O 1.67 6.04 -1.24; O 0.33 8.59 -1.17; O 3.88 3.53 -1.12; Zr 2.15 2.44 -0.47; Hf 5.14 5.14 -0.20; Zr 2.30 7.70 -0.11; Hf 4.97 10.09 0.17; Hf 4.92 0.17 0.18; Zr 2.35 12.70 0.43; O 3.53 6.23 0.57; Hf 4.93 7.54 17.40; O 2.07 2.19 17.43; Hf 0.19 2.90 17.57; Zr 2.72 0.31 17.68; Zr 2.08 10.23 17.74; Hf 5.23 12.94 17.89; Zr 2.85 5.05 17.91; O 1.45 6.65 18.29; O 4.56 1.22 18.32; O 3.59 11.60 18.39; O 0.22 9.20 18.51; O 1.64 13.93 18.67; N 4.58 4.04 19.19; N 4.23 6.60 19.31; N 0.96 11.56 19.44; N 2.70 9.19 19.54; V 0.76 5.31 19.63; N 4.27 13.92 19.67; N 2.21 1.09 19.81; V 4.51 10.39 19.82; V 1.13 7.97 19.84; N 2.11 3.82 19.85; V 2.67 12.72 19.89; V 3.60 2.49 19.91; V 0.59 0.01 20.03; V 3.49 5.15 20.56; V 3.28 7.80 20.88; V 1.59 10.32 20.93; N 1.75 6.38 20.97; V 5.19 12.50 21.00; N 0.02 8.92 21.06; V 3.37 15.05 21.08; N 4.85 1.43 21.09; N 3.38 11.49 21.18; V 1.47 2.36 21.19; N 1.61 13.86 21.22"}}, "notes_on_the_results": {"doubts": ["In this stack, the bottom electrode's plane 1, counted from the film, rearranged, with atoms 0.9 Å (rms) from its crystal's sites.", "In this stack, the top electrode's planes 1 and 2, counted from the film, rearranged, with atoms up to 0.7 Å (rms) from its crystal's sites.", "In this stack, the bottom face reacted in the search and isn't abrupt, as the electrode took 1 of the film's O in each cell, against 6 of its cations in a plane."]}, "run_times": ["r²SCAN+rVV10 relaxation of the film's bulk crystal in VASP (12 atoms): 974 s on 32 vCPUs (AMD EPYC).", "r²SCAN+rVV10, PBEsol, LDA, RPBE, TASK band edges of the film's bulk crystal in VASP (12 atoms): 110 s on 32 vCPUs (AMD EPYC).", "HSE06 band edges of the film's bulk crystal in VASP (12 atoms): 2,856 s on 32 vCPUs (AMD EPYC).", "r²SCAN+rVV10 Berry phases and PBEsol optical permittivity of the film's bulk crystal in VASP (12 atoms): 1,084 s on 32 vCPUs (AMD EPYC).", "r²SCAN+rVV10 relaxation of an electrode's bulk crystal in VASP (8 atoms): 736 s on 16 vCPUs (AMD EPYC).", "search for an interface's structure with the learned potential PET-MAD, 2 runs (144 atoms): 745 to 935 s each on 32 vCPUs (AMD EPYC, Intel Xeon).", "first relaxation of a capacitor with the learned potential PET-MAD, 8 runs (180 to 216 atoms): 53 to 68 s each on 8 vCPUs (AMD EPYC).", "r²SCAN+rVV10 relaxation of a capacitor in VASP, with steps from PET-MAD, 9 runs (180 to 216 atoms): 2,429 to 5,915 s each on 32 vCPUs (AMD EPYC, Intel Xeon).", "r²SCAN+rVV10 single point of a capacitor in VASP, with Bader charges by critic2 (216 atoms): 2,584 s on 32 vCPUs (AMD EPYC).", "PBEsol, LDA, RPBE single points of a capacitor in VASP (216 atoms): 2,200 s on 32 vCPUs (AMD EPYC).", "PBEsol single point of a capacitor in VASP (216 atoms): 1,489 s on 32 vCPUs (AMD EPYC).", "r²SCAN+rVV10 single point of a capacitor with spin in VASP (216 atoms): 5,426 s on 32 vCPUs (AMD EPYC).", "single points of a capacitor in VASP, with no result: 3,208 s on 32 vCPUs (AMD EPYC).", "r²SCAN+rVV10 band edges and Berry phase of a crystal that repeats the film's middle in VASP (12 atoms): 197 s on 32 vCPUs (AMD EPYC)."]}